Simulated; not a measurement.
{"step": "Ge–H + H′₂ → Ge–H′ + HH′", "site": "a dangling bond on Ge, backed by two Si and one Ge", "place": "0.9 Å into the Si₀.₅Ge₀.₅ from interface 1, relaxed Si₀.₅Ge₀.₅(001) under SiO₂", "stack": "SiO₂ on relaxed Si₀.₅Ge₀.₅(001)", "series": ["a molecule that takes the H off one passivated site (at H106, a dangling bond on Ge, backed by two Si and one Ge) in a stack of SiO₂ on relaxed Si₀.₅Ge₀.₅(001), by the molecule", "the step X–H + H′₂ → X–H′ + HH′ (X is the site's own atom), at the dangling bonds in a stack of SiO₂ on relaxed Si₀.₅Ge₀.₅(001)", "X–H + H′₂ → X–H′ + HH′ (X is the site's own atom), at the dangling bond that H106 leaves in a stack of SiO₂ on relaxed Si₀.₇₅Ge₀.₂₅(001), and in stacks of the same bonding, by the channel's share of Ge"], "model": "The clean cell has 212 atoms and is 11.1 × 11.1 Å in the plane. It repeats 18 Å of Si₀.₅Ge₀.₅ and 12 Å of amorphous SiO₂, with no vacuum. In the plane the Si₀.₅Ge₀.₅ has r²SCAN's lattice constant (a = 5.550 Å). The alloy is ordered, but its atoms that bond to the film's anions are all Si, and those that bear H are Ge. Its band edges are those of a 16-atom cell, which in r²SCAN lay within 0.06 eV (about 10% of the gap) of the mean of six random 64-atom ones. The film is one small, fully bonded network of about 2.2 g/cm³, which stands in for the glass. The channel's atoms with one, two and three bonds to O number 5, 2 and 1 at interface 1, and 4, 3 and 2 at interface 2. The cell is one of 48 networks that were annealed by switching bonds under a model of springs, with four H atoms on chosen sorts of site. The learned potential PET-MAD relaxed the lowest, and r²SCAN chose among eight for a low energy, a clean gap, a small field in the channel and a usual density. The cell was aged until 47 anneals and pushes with PET-MAD proposed nothing that r²SCAN put 0.01 eV lower. r²SCAN then relaxed its atoms and its period. A real interface has many local structures, and this is only one.", "method": "Plane-wave PAW DFT in our DFT code, with waves that fade out about a cutoff of 510 eV and end at 561, the one k-point (¼, ¼, ¼) and 0.01 eV of Gaussian smearing. A model of springs sketched routes for this step, with its possible partners and the sides from which they meet. PET-MAD and another learned potential followed those, and proposed 2 routes. The meta-GGA r²SCAN took a single point at each one's top, and relaxed the ends of the lowest 1, with all atoms free in a fixed lattice. It ran a climbing-image nudged elastic band of five inner images on 1 of them. That path dipped under an end, so it was run again from the dip. The screened hybrid HSE06 then relaxed that route's ends and band again. The values in the double range-separated hybrid HISS are single points on HSE06's structures. The values in r²SCAN+rVV10 and the GGA RPBE are single points on r²SCAN's structures. The periodic images of each stage's fitted dipole are removed by this study's own model of layered dielectrics. Every functional's start, top and end were solved with a search for lower electronic states. This is one step at one site of one model, and another mechanism can be lower. The energies have no vibrations, tunnelling or temperature.", "known_errors": "Against 10 measured activation energies of H₂'s reaction with dangling bonds and of the H's loss, with zero-point terms, HSE06 was 0.35 eV off on average (16% of their size). That missed our marks, but beat predicting no change between like cases. The others' mean misses were: HISS 0.36 eV (17%), r²SCAN 0.39 eV (18%). At the Si and Ge of a channel, its barriers counted from H₂ in the gas were on average 0.33 eV too low (21%), and its energies to free an H atom 0.48 eV too high (18%). Some of the measured barriers count from H₂ dissolved in the oxide, which could move that first error by 0.1 eV (6%) either way. Those are all in Si, SiGe, SiC or SiO₂, and no other material's, passivant's or step's energy was checked. In 162 cases drawn at random, a wider search from another seed found a top over 0.1 eV lower in r²SCAN for 11, by up to 1.05 eV (65% of its barrier). In 124 cases, VASP's r²SCAN barrier on the same structures differed by 0.01 eV on average (0.9%).", "notes": ["HSE06's band came to another top than r²SCAN's, with an atom over 0.7 Å away. So their barriers differ by the route as well as by the functional, and the top's vibrations aren't those of HSE06's."], "conventions": "The reaction energy is the end's less the start's. Each is this route's own local minimum, with the reactants or the products side by side, and their lowest form can lie well under it. Atoms keep their numbers in the clean stack, but for added ones and the site's own H, which follow those, and z runs across the layers. Each near atom is given in one periodic image, so a bond may cross the cell's edge. An IAO charge is an atom's charge in our DFT code's intrinsic atomic orbitals.", "bonds_in_HSE06": {"broken": ["Ge102–H213", "H214–H215"], "formed": ["Ge102–H214", "H213–H215"]}, "barrier_eV": {"HSE06": 2.8, "HISS": 3.04, "r²SCAN": 3.37, "r²SCAN+rVV10": 3.33, "RPBE": 3.28}, "reverse_barrier_eV": {"HSE06": 2.8, "HISS": 3.04, "r²SCAN": 3.37, "r²SCAN+rVV10": 3.33, "RPBE": 3.28}, "reaction_energy_eV": {"HSE06": 0.0, "HISS": 0.0, "r²SCAN": 0.0, "r²SCAN+rVV10": 0.0, "RPBE": 0.0}, "eV over the neutral passivated site alone and H₂ in the gas": {"start": {"HSE06": 0.06, "HISS": 0.03, "r²SCAN": 0.0, "r²SCAN+rVV10": -0.1, "RPBE": 0.2}, "top": {"HSE06": 2.85, "HISS": 3.07, "r²SCAN": 3.36, "r²SCAN+rVV10": 3.23, "RPBE": 3.48}, "end": {"HSE06": 0.06, "HISS": 0.03, "r²SCAN": 0.0, "r²SCAN+rVV10": -0.1, "RPBE": 0.2}}, "agreement_of_the_functionals": {"all_give_the_reaction_energy_one_sign": true}, "paths": {"HSE06": {"distance_along_it_angstrom": [0.0, 1.06, 2.67, 4.22, 5.66, 7.45, 8.82], "uncorrected_energy_eV": [0.0, 0.0, 1.72, 2.21, 2.8, 0.1, 0.0], "lengths_angstrom": {"Ge102–H213": [1.54, 1.54, 1.7, 2.29, 2.82, 3.41, 3.82], "Ge102–H214": [4.42, 3.85, 3.58, 2.77, 1.96, 1.54, 1.54], "H213–H215": [3.07, 3.76, 3.12, 2.05, 1.04, 0.74, 0.74], "H214–H215": [0.74, 0.74, 0.74, 0.75, 0.91, 2.68, 3.78]}}, "r²SCAN": {"distance_along_it_angstrom": [0.0, 1.08, 2.77, 4.39, 6.26, 7.7, 7.94], "uncorrected_energy_eV": [0.0, 0.01, 0.29, 3.37, 0.14, 0.0, 0.0], "lengths_angstrom": {"Ge102–H213": [1.54, 1.54, 1.53, 2.22, 3.31, 3.85, 3.84], "Ge102–H214": [4.43, 3.73, 3.04, 2.29, 1.53, 1.54, 1.54], "H213–H215": [3.07, 3.59, 2.48, 1.0, 0.74, 0.74, 0.74], "H214–H215": [0.74, 0.74, 0.74, 0.96, 2.61, 3.72, 3.78]}}}, "hydrogen's_vibrations_in_r²SCAN": {"moving_atoms_with_all_others_held": ["H213", "H214", "H215"], "harmonic_modes_per_cm": {"start": [123, 223, 245, 328, 365, 581, 633, 2054, 4413], "top": ["1948i", 217, 385, 527, 593, 859, 1025, 1972, 3182], "end": [124, 225, 246, 328, 365, 581, 634, 2053, 4413]}, "zero_point_energy_to_add_eV": {"barrier": {"H": -0.013, "D": -0.009}, "reverse_barrier": {"H": -0.013, "D": -0.009}, "reaction_energy": {"H": 0.0, "D": 0.0}}}, "rates": {"about": "Estimates as (kT/h) exp(−barrier/kT), with any zero-point term above, and with no entropy or tunnelling. They are for atoms that already lie as at that end, so the supply of a reactant isn't in them. A barrier under 0.15 eV has none, nor has a path with no top between its ends, or an end that is held or that lies over a dip. The isotope ratio is from the harmonic partition functions of the modes above. An error of 0.1 eV is a factor of 18 at 125 °C, and of 6 at 400 °C.", "forward at 125 °C": {"log10_per_second": {"HSE06": -22.4, "HISS": -25.4, "r²SCAN": -29.6, "r²SCAN+rVV10": -29.1, "RPBE": -28.4}, "rate_over_that_with_D_for_every_moving_H": 2.0}, "forward at 400 °C": {"log10_per_second": {"HSE06": -7.7, "HISS": -9.5, "r²SCAN": -12.0, "r²SCAN+rVV10": -11.7, "RPBE": -11.3}, "rate_over_that_with_D_for_every_moving_H": 1.8}, "reverse at 125 °C": {"log10_per_second": {"HSE06": -22.4, "HISS": -25.4, "r²SCAN": -29.6, "r²SCAN+rVV10": -29.1, "RPBE": -28.4}, "rate_over_that_with_D_for_every_moving_H": 2.0}, "reverse at 400 °C": {"log10_per_second": {"HSE06": -7.7, "HISS": -9.5, "r²SCAN": -12.0, "r²SCAN+rVV10": -11.7, "RPBE": -11.3}, "rate_over_that_with_D_for_every_moving_H": 1.8}}, "electrons_in_HSE06": {"gap of Si₀.₅Ge₀.₅, eV": 0.93, "start": {"iao_charges": {"H213": -0.05, "H214": 0.01, "H215": -0.01, "Ge102": -0.05}}, "top": {"iao_charges": {"H213": 0.3, "H214": 0.09, "H215": -0.05, "Ge102": -0.38}, "localised orbitals over the valence edge of Si₀.₅Ge₀.₅": [{"eV": -0.75, "spin": "both", "filling": 1.0, "largest_shares": {"Ge102": 0.19, "H214": 0.09, "H215": 0.05, "Si94": 0.04}}]}, "end": {"iao_charges": {"H213": -0.01, "H214": -0.05, "H215": 0.01, "Ge102": -0.05}}}, "ends_in_HSE06": {"start": [{"atom": "H213", "bonds_angstrom": {"Ge102": 1.536}}, {"atom": "H214", "bonds_angstrom": {"H215": 0.744}}, {"atom": "H215", "bonds_angstrom": {"H214": 0.744}}, {"atom": "Ge102", "bonds_angstrom": {"H213": 1.536, "Si105": 2.398, "Si94": 2.412, "Ge91": 2.479}, "bond_angles_degrees": [105.7, 105.9, 106.2, 106.7, 115.4, 116.2]}], "end": [{"atom": "H213", "bonds_angstrom": {"H215": 0.744}}, {"atom": "H214", "bonds_angstrom": {"Ge102": 1.536}}, {"atom": "H215", "bonds_angstrom": {"H213": 0.744}}, {"atom": "Ge102", "bonds_angstrom": {"H214": 1.536, "Si105": 2.398, "Si94": 2.412, "Ge91": 2.479}, "bond_angles_degrees": [105.7, 105.9, 106.2, 106.7, 115.5, 116.2]}]}, "near_atoms_in_HSE06_angstrom": {"start": {"H215": [0.0, -0.01, 0.97], "H214": [-0.03, 0.25, 1.66], "H213": [-0.03, -0.08, -2.1], "O158": [1.16, 2.05, -0.44], "O155": [2.52, -0.14, -0.33], "O178": [-1.02, -2.51, 0.42], "Ge102": [-1.02, 0.99, -2.58], "Si133": [2.64, 1.44, -0.33], "O150": [-2.76, 1.61, 0.45], "Si105": [-2.04, 2.29, -0.84], "O195": [2.08, -2.4, -1.28], "Si127": [-0.45, -2.87, 1.89], "O209": [-1.01, 3.42, -0.28], "O198": [1.15, -2.82, 2.15], "O205": [-1.16, -1.95, 3.0], "O212": [-2.49, -2.23, -1.81], "O174": [0.16, 2.24, 3.39], "Si97": [2.27, -2.31, -2.93], "O204": [-1.05, 0.25, 4.33], "Ge91": [0.31, 2.59, -3.93], "O143": [-3.18, 3.05, -1.69], "Si94": [-2.52, -0.13, -4.09], "Si130": [-0.77, 1.79, 4.63]}, "top, those over 0.1 Å from the start": {"H215": [0.0, 0.0, 0.0], "H214": [-0.18, 0.07, -0.89], "H213": [0.5, 0.91, -0.11], "O158": [1.16, 1.88, -0.29], "O155": [2.65, -0.15, -0.24], "Ge102": [-0.93, 0.81, -2.54], "Si133": [2.76, 1.41, -0.28], "O150": [-2.78, 1.5, 0.35], "Si105": [-2.1, 2.22, -0.96], "O209": [-1.02, 3.28, -0.28], "Ge91": [0.23, 2.52, -3.93], "O143": [-3.25, 3.12, -1.62]}, "end, those over 0.1 Å from the start": {"H215": [-0.04, 0.25, 1.65], "H214": [-0.02, -0.09, -2.12], "H213": [0.01, -0.01, 0.95]}}, "run_times": ["r²SCAN relaxation in our DFT code (212 atoms): 49 s on 16 vCPUs (AMD EPYC).", "r²SCAN single point with a search for lower states in our DFT code (212 atoms): 142 s on 16 vCPUs (AMD EPYC).", "sketches of the reaction's routes from a model of springs, 2 runs: 4 s each on 2 vCPUs (AMD EPYC).", "searches for saddles and their ends with a learned potential, and not DFT, 2 runs (214 atoms): 114 to 126 s each on one shared H100.", "r²SCAN single point in our DFT code, 6 runs (214 atoms): 40 to 55 s each on 16 vCPUs (AMD EPYC).", "r²SCAN relaxation of a reaction's end in our DFT code, 8 runs (214 atoms): 62 to 245 s each on 16 vCPUs (AMD EPYC, AMD EPYC 9755, Intel Xeon, Intel Xeon 6975P-C).", "search of the reaction's routes with the learned potential PET-MAD, 2 runs (214 atoms): 960 to 982 s each on 16 vCPUs (AMD EPYC).", "r²SCAN relaxation of a reaction's end in our DFT code, 8 runs (214 atoms): 9 to 12 s each on one H100.", "r²SCAN elastic band in our DFT code, 4 runs (214 atoms): 54 to 89 s each on one H100.", "r²SCAN single point with a search for lower states in our DFT code, 3 runs (214 atoms): 11 s each on one H100.", "HSE06 relaxation in our DFT code (212 atoms): 384 s on 16 vCPUs (AMD EPYC).", "HSE06 single point with a search for lower states in our DFT code, 4 runs (212 to 214 atoms): 34 to 36 s each on one H100.", "HSE06 relaxation of a reaction's end in our DFT code, 2 runs (214 atoms): 15 to 18 s each on one H100.", "HSE06 elastic band in our DFT code (214 atoms): 171 s on one H100.", "HISS single point with a search for lower states in our DFT code, 3 runs (214 atoms): 48 to 49 s each on one H100.", "HISS single point with a search for lower states in our DFT code (212 atoms): 56 s on one H200.", "RPBE single point with a search for lower states in our DFT code, 3 runs (214 atoms): 10 s each on one H100.", "RPBE single point with a search for lower states in our DFT code (212 atoms): 116 s on 16 vCPUs (Intel Xeon).", "r²SCAN+rVV10 single point with a search for lower states in our DFT code, 3 runs (214 atoms): 11 to 12 s each on one H100.", "r²SCAN+rVV10 single point with a search for lower states in our DFT code (212 atoms): 106 s on 16 vCPUs (AMD EPYC).", "r²SCAN displacements of hydrogen in our DFT code, 3 runs (214 atoms): 543 to 743 s each on 16 vCPUs (AMD EPYC 9755, Intel Xeon 6975P-C)."]}